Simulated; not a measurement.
{"formula": "Mg3ZnO4", "space_group": "Cmmm", "property": "quasiparticle band gap", "method": {"name": "G₀W₀ from r²SCAN with the DFT code's correction for the incomplete basis and the self-energy's off-diagonal terms, without phonons or spin–orbit coupling, but for the values that name the coupling", "program": "The DFT code, with the basis correction and the off-diagonal terms from", "known_error": "In our tests on 8 compounds of Zn, G₀W₀ from r²SCAN with the basis correction and the self-energy's diagonal alone missed 4 measured band gaps by 0.3 eV on average (by 11% in the median) and by 0.6 at worst, and was too wide in 3 and too narrow in 1. It lay from 0.13 eV below to 1.20 eV above the 4 measured optical gaps, which excitons can lower, and differed from them by 18% in the median. Spin–orbit coupling was included in those tests. This record also has the off-diagonal terms, which usually narrow the gaps of Zn's oxides. With them and with spin–orbit coupling, in 3 compounds of Zn, G₀W₀ from r²SCAN missed 3 measured band gaps by 0.2 eV on average (by 9% in the median) and by 0.3 at worst, and was too wide in 2 and too narrow in 1."}, "notes": ["For the gap with spin–orbit coupling, each band edge is moved as the coupling moves it in r²SCAN.", "Excitons absorb light below this gap: by some tens of meV in a covalent semiconductor, by up to several tenths of an eV in an oxide, and by 1 to 4 eV where molecular ions or separate groups, such as NO₂⁻ or VO₄³⁻, hold them.", "Coordinates of k are in the reciprocal axes of the conventional cell."], "caution": "Some of these results are doubtful; see the notes after them.", "values": {"band_gap_eV": 6.53, "gap_type": "indirect", "valence_top_at": "zone-boundary point k = (0.5, 0.5, 0)", "conduction_bottom_at": "Γ", "least_direct_gap_eV": 6.61, "least_direct_gap_at": "Γ", "numerical_error_eV": 0.25, "quasiparticle_weight_at_valence_top": 0.8, "quasiparticle_weight_at_conduction_bottom": 0.85, "gap_between_the_same_states_in_r²SCAN_eV": 4.22, "gap_between_the_same_states_with_bare_exchange_eV": 14.4, "band_gap_with_spin_orbit_eV": 6.53, "least_direct_gap_with_spin_orbit_eV": 6.61}, "structure": {"cell": {"a": 5.965, "b": 8.44, "c": 2.987}, "sites": [["Mg", "2a", 0, 0, 0], ["Mg", "4f", 0.25, 0.25, 0.5], ["Zn", "2b", 0.5, 0, 0], ["O", "4h", 0.2452, 0, 0.5], ["O", "4i", 0, 0.2473, 0]], "relaxed_in": "r²SCAN", "starting_structure": "a calculated one from the Alexandria database"}, "ground_state": {"method": "r²SCAN", "program": "dft", "energy_above_hull_meV_per_atom": 24, "band_gap_eV": 4.21, "magnetic_order": "none"}, "notes_on_the_results": {"notes": ["In r²SCAN the valence-band top is at the zone-boundary point k = (0, 1, 0.5), where G₀W₀'s band is too near its own top to tell which is higher.", "On 128 k-points, with the screening and the empty bands cut off at 100 eV, G₀W₀'s gap is an unconverged 6.09 eV between the two states that form the edges with the basis correction, but before the bands mix. Extrapolating the mesh, from 64 and 128 points, changes that by −0.01 eV. The DFT code's own correction for the incomplete basis, taken from two further runs on that finer mesh, one without it and one with it and with the program's own choice of bands and screening cutoff, changes it by +0.54 eV. The self-energy's off-diagonal terms, which let the bands mix, are from one more run on that mesh, and change the gap by −0.09 eV. The numerical error is about ±0.25 eV, mostly from the basis. The basis's share of that error isn't measured for this crystal, but is taken as 40% of the correction, and at least 0.25 eV. That of the mixing isn't estimated, and is left out.", "Where r²SCAN mixes Zn's filled 3d levels into the valence top, the off-diagonal terms can undo part of that and raise the top, though no second code has checked by how much.", "The weights Z, the gaps between the same states and any remark on the bands' order are for the states before they mix.", "The compact d levels of Zn converge very slowly with the basis in GW, so where they form a band edge, the gap rests on the DFT code's correction for that basis, and may be off by a few tenths of an eV. Its accuracy isn't established for Zn, where the error may be larger.", "Spin–orbit coupling changes r²SCAN's gap by under 0.02 eV.", "The quasiparticle equation is linearised, but for the off-diagonal terms' effect, which is the difference between its roots with and without them. The weights Z are from the runs without the basis correction.", "The DFT code gives the quasiparticle levels and their correction for the basis, and our own scripts extrapolate them in k-points and interpolate them onto a denser mesh of k-points."]}, "run_times": {"this_property": ["G₀W₀@r²SCAN quasiparticle energies with their ground state, 2 runs (8 atoms, 204 bands, 100 eV screening cutoff): 11 s (64 k-points) and 37 s (128 k-points) on 4 vCPUs (AMD EPYC).", "r²SCAN single point with band energies (8 atoms, 120 k-points, bands at 27 k-points): 6 s on 4 vCPUs (AMD EPYC).", "G₀W₀@r²SCAN quasiparticle energies without the basis correction, with their ground state (8 atoms, 128 k-points, 204 bands, 100 eV screening cutoff): 89 s on 4 vCPUs (Intel Xeon).", "G₀W₀@r²SCAN quasiparticle energies with the basis correction, with their ground state (8 atoms, 128 k-points, 153 bands, 100 eV screening cutoff): 92 s on 4 vCPUs (Intel Xeon).", "G₀W₀@r²SCAN quasiparticle energies with the basis correction and off-diagonal terms, with their ground state (8 atoms, 128 k-points, 153 bands, 100 eV screening cutoff): 49 s on 4 vCPUs (Intel Xeon).", "r²SCAN+SOC single point with band energies (8 atoms, 120 k-points, with a search for the band edges over many further k-points): 6 s on 16 vCPUs (AMD EPYC).", "Together these used 21 vCPU-minutes."]}}